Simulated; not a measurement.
{"formula": "Cu2FeOCl2", "space_group": "Cmc2_1", "property": "band gap", "method": {"name": "HSE06, without phonons or spin–orbit coupling", "program": "dft", "known_error": "In our tests on 44 magnetic insulators of 3d metals, HSE06 missed the measured gap, mostly an edge of absorption, by 0.7 eV on average, and was usually too wide."}, "notes": ["Coordinates of k are in the reciprocal axes of the conventional cell.", "The remaining notes are on the crystal's structure and ground state.", "r²SCAN binds monovalent Cu in oxides too weakly against divalent Cu and the metal, by about 0.1 eV for each Cu atom in our test against measurement. So it makes Cu₂O unstable against CuO and Cu, though the real one is stable. r²SCAN binds monovalent Cu in halides too weakly against divalent Cu and the metal, by 0.3 to 0.5 eV for each Cu atom in our tests against measurement. So it makes the real CuCl, CuBr and CuI unstable, and halides with less Cu too stable.", "r²SCAN+U can choose the wrong magnetic order, or give one to a crystal that really has none."], "structure": {"cell": {"a": 10.763, "b": 6.208, "c": 6.063}, "sites": [["Cu", "8b", 0.1207, 0.1959, 0], ["Fe", "4a", 0, 0.3973, 0.5132], ["O", "4a", 0, 0.3536, 0.8236], ["Cl", "8b", 0.1673, 0.1633, 0.3604]], "relaxed_in": "r²SCAN+U (U = 2.5 eV on Fe)", "starting_structure": "a calculated one from the Alexandria database"}, "values": {"band_gap_eV": 2.49, "gap_type": "indirect, but nearly direct", "valence_top_at": "zone-boundary point k = (0.5, 0.5, 0)", "conduction_bottom_at": "Γ", "least_direct_gap_eV": 2.51, "least_direct_gap_at": "Γ", "sizes_of_the_largest_moments_within_atomic_spheres_μB": {"Fe": 3.2}}, "ground_state": {"method": "r²SCAN+U", "program": "dft", "energy_above_hull_meV_per_atom": 140, "band_gap_eV": 1.2, "magnetic_order": "antiferromagnetic"}, "run_times": {"this_property": ["HSE06 single point with band energies (12 atoms, 36 k-points, bands at 3 k-points, spin-polarised): 1.9 min on 16 vCPUs (Intel Xeon)."]}}